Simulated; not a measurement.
{"formula": "Ca2CuAu7", "space_group": "P-4m2", "property": "optical response and colour of a metal", "method": {"name": "r²SCAN", "program": "dft", "known_error": "In our tests on 21 metals, its reflectance near 633 nm missed the measured one by 4 percentage points in the median, but by 19 to 28 in copper, TiN and AuAl₂, and in an earlier test by 38 in VN."}, "notes": ["The spectrum is that of independent particles, without local fields or spin–orbit coupling. The free electrons' damping isn't calculated, but taken as 0.1 eV. The transitions between bands are smeared by 0.1 eV, and their lifetimes, which would smooth peaks and dips, are left out.", "A reflectance is a flat surface's at normal incidence, and the colour is that of its mirror reflection in daylight. They and ε are means over polarisations. The film is free-standing and has that mean ε, and the sunlight is AM1.5G. The sphere is far smaller than the wavelength, and a value for a range is a mean over photon energy.", "r²SCAN puts the filled d bands of Au too high, so any transitions from them begin too low, in a true metal by some tenths of an eV.", "The lowest plasmon is taken as the first energy at which ε₁ rises through zero with an ε₂ under 2, or under 5 if that zero is sharp. The strongest peak of energy loss can lie far higher. Over 8 eV ε₁ often grazes zero, so the plasmon can be many eV wide, and another zero could have counted. Its energy hasn't been tested against measurement."], "values": {"unscreened_plasma_energy_of_free_electrons_eV": 4.82, "least_unscreened_plasma_energy_over_polarisations_eV": 4.23, "polarisation_of_plasmon_and_onset": "along c", "lowest_plasmon_eV": 9.97, "interband_onset_eV": null, "reflectance_percent": {"450 nm": 44, "550 nm": 51, "633 nm": 56, "650 nm": 57}, "permittivity_at_633_nm": {"ε1": -4.7, "ε2": 11}, "interband_ε2": {"0.5 eV": 73, "0.75 eV": 34, "1 eV": 23, "1.25 eV": 19, "1.5 eV": 14, "2 eV": 11, "3 eV": 9.6, "5 eV": 5.6}, "plasmonic_quality_−ε1/ε2_at_633_nm": 0.41, "colour_CIELAB": {"L*": 77, "a*": 2, "b*": 7, "C*": 8}, "sunlight_absorbed_by_an_opaque_piece_percent": 38, "daylight_through_a_10_nm_film_percent": 39, "width_of_hyperbolic_range_eV": 0.0, "absorption_of_a_small_sphere_in_water_um2_per_um3": {"400 to 700 nm": 25, "700 to 1350 nm": 6.4}, "mean_interband_ε2_from_800_to_2500_nm": 28}, "structure": {"cell": {"a": 3.932, "c": 13.272}, "sites": [["Ca", "2g", 0, 0.5, 0.2452], ["Cu", "1a", 0, 0, 0], ["Au", "1b", 0.5, 0.5, 0], ["Au", "1c", 0.5, 0.5, 0.5], ["Au", "1d", 0, 0, 0.5], ["Au", "2g", 0, 0.5, 0.6546], ["Au", "2g", 0, 0.5, 0.8567]], "relaxed_in": "r²SCAN", "starting_structure": "a calculated one from the Alexandria database"}, "ground_state": {"method": "r²SCAN", "program": "dft", "energy_above_hull_meV_per_atom": 79, "magnetic_order": "none"}, "notes_on_the_results": {"notes": ["The free electrons' plasma energy is 4.82 eV (4.2 across c and 5.8 along c). The plasmon is given for light polarised along c, where the crystal conducts best. That polarisation's ε₁ first rises through zero at 4.24 eV, but with an ε₂ of 5.9 that is too damped to count as a plasmon. The lowest zero that is sharp, or has little loss, is the plasmon at 9.97 eV.", "For light polarised along c, the ε₂ of the transitions between bands is already over 1 at 0.3 eV, the lowest energy that is looked at, so no onset is given. A clear window, in which it stays under 1 just above the plasmon, is looked for only where the plasmon lies under 5 eV.", "At 633 nm, by axis, ε is −2.8 + 13i across c and −8.5 + 9.0i along c. Depending on the polarisation, it reflects 51% across c and 66% along c, a contrast of 14 points by the unrounded values.", "The absorption of a small sphere of it in water has no strong, clear peak between 0.5 and 5 eV, but rises to 78 μm² per μm³ by 5 eV. The sphere's plasmon needs ε₁ near −3.5 and a small ε₂.", "From 4.25 eV to 4.56 eV, ε₁ is negative for one polarisation and positive for another, and that is the widest of several such stretches. But to count as hyperbolic it has to be larger in size than ε₂ in both, and no such range is 0.05 eV wide. Within that stretch it comes nearest at 4.40 eV, where ε is −0.72 + 6.8i across c and 0.24 + 6.3i along c."]}, "run_times": {"this_property": ["r²SCAN single point with independent-particle optics (10 atoms, 288 k-points, 157 bands, k·p interpolation between the k-points): 3.5 min on 4 vCPUs (Intel Xeon)."]}}